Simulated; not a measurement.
{"formula": "LaIrPtGe2", "space_group": "P4/nmm", "property": "relaxed structure and formation energy", "method": {"name": "r²SCAN", "program": "our DFT code", "known_error": "On alloys and other crystals with few anions or none in our tests, it missed measured formation enthalpies by 0.05 eV per atom and volumes by 1.5% on average. Its competing phases and elements may have used any of our builds. Put on one zero, their energies agreed within 0.13 meV per atom in nine of ten, but about one magnetic run in fifty ended in another state."}, "notes": ["A learned potential took the relaxation's first steps, and DFT finished it. No distortion of lower symmetry was looked for, except any that an order of spins or orbitals brings, so the crystal may be unstable against one.", "The values with spin–orbit coupling rest on a further run, with no atom moved. All the others leave it out. In our tests on six compounds, our DFT code and VASP differed by 0.01 eV per atom on average in the coupling's effect on the formation energy.", "The hull is built from a list of measured and predicted phases of these elements, in the same method. Most of those were relaxed by a learned potential and then loosely by DFT, which in a few left the potential's cell as it was.", "In our tests the cohesive energies of 22 transition metals missed by 0.4 eV per atom on average, and a compound carries its elements' errors in proportion.", "The states at the Fermi level are averaged over about 0.1 eV.", "A label such as Ge1 counts that element's sites, in the structure's order.", "The formation energy is relative to double hcp La, fcc Ir, fcc Pt and diamond Ge.", "Our list of phases has no other structure of this formula, so none was compared."], "structure": {"origin_choice": 2, "cell": {"a": 4.295, "c": 10.291}, "sites": [["La", "2c", 0.25, 0.25, 0.2532], ["Ir", "2a", 0.75, 0.25, 0], ["Pt", "2c", 0.25, 0.25, 0.6293], ["Ge", "2b", 0.75, 0.25, 0.5], ["Ge", "2c", 0.25, 0.25, 0.8739]], "relaxed_in": "r²SCAN", "before_relaxation": {"source": "a calculated one from the Open Quantum Materials Database", "space_group": "P4/nmm", "origin_choice": 2, "cell": {"a": 4.305, "c": 10.396}, "sites": [["La", "2c", 0.25, 0.25, 0.2519], ["Ir", "2a", 0.75, 0.25, 0], ["Pt", "2c", 0.25, 0.25, 0.6318], ["Ge", "2b", 0.75, 0.25, 0.5], ["Ge", "2c", 0.25, 0.25, 0.8732]]}}, "values": {"formation_energy_eV_per_atom": -0.982, "energy_above_hull_meV_per_atom": 0, "cohesive_energy_eV_per_atom": 5.88, "band_gap_eV": 0.0, "states_at_fermi_level_per_eV_per_atom": 0.35, "unenhanced_sommerfeld_coefficient_mJ_per_K2_per_mol_of_atoms": 0.81, "density_g_per_cm3": 11.75, "volume_Å3_per_atom": 18.98, "magnetic_order": "none", "formation_energy_with_spin_orbit_eV_per_atom": -0.968, "band_gap_with_spin_orbit_eV": 0.0, "states_at_fermi_level_with_spin_orbit_per_eV_per_atom": 0.34, "dimensions_of_bonding": 3, "is_polar": false, "nearest_neighbours_Å": {"Ir–Ge": 2.51, "Pt–Ge": 2.52, "La–Pt": 3.27}, "neighbours": {"La": "4 Pt at 3.27 Å, 8 Ge (4 at 3.31 and 4 at 3.33 Å) and 4 Ir at 3.38 Å [1 more Ge at 3.90 Å]", "Ir": "4 Ge at 2.51 Å, 4 Ir at 3.04 Å and 4 La at 3.38 Å", "Pt": "5 Ge (1 at 2.52 and 4 at 2.53 Å) and 4 La at 3.27 Å", "Ge1": "4 Pt at 2.53 Å, 4 Ge at 3.04 Å and 4 La at 3.33 Å", "Ge2": "4 Ir at 2.51 Å, 1 Pt at 2.52 Å and 4 La at 3.31 Å [1 more La at 3.90 Å]"}, "lowest_mixture_of_other_formulas": [{"formula": "LaIr2Ge2", "space_group": "P4/nmm", "share_of_atoms": 0.5, "formation_energy_eV_per_atom": -0.869, "structure_is_from": "the Materials Project"}, {"formula": "LaPt2Ge2", "space_group": "P2_1/c", "share_of_atoms": 0.5, "formation_energy_eV_per_atom": -1.045, "structure_is_from": "the Materials Project"}], "energy_above_that_mixture_meV_per_atom": -25}, "notes_on_the_results": {"notes": ["The relaxed crystal is itself among the listed phases, one from OQMD.", "No lower state came from starting with parallel or opposed spins."]}, "run_times": {"relaxation_and_ground_state": ["The learned potential PET-MAD, first guess at the structure, which DFT may not use (10 atoms): 13 s on 4 vCPUs (AMD EPYC).", "Our DFT code, r²SCAN single point, 8 runs (10 atoms): from 11 s (192 k-points, light settings) to 24 s (486 k-points) on 4 vCPUs (AMD EPYC), summing to 2.2 min.", "Our DFT code, r²SCAN single point, 4 runs (20 atoms, spin-polarised, light settings): from 12 s (98 k-points) to 22 s (96 k-points) on 16 vCPUs (AMD EPYC), summing to 67 s.", "Our DFT code, r²SCAN relaxation (10 atoms, 196 k-points, 5 steps): 24 s on 4 vCPUs (AMD EPYC).", "Our DFT code, r²SCAN relaxation (10 atoms, 486 k-points, 5 steps): 13 s on 16 vCPUs (AMD EPYC).", "Our DFT code, r²SCAN single point with band energies (10 atoms, 256 k-points, bands at 126 k-points): 11 s on 16 vCPUs (AMD EPYC).", "Our DFT code, r²SCAN single point with density of states (10 atoms, 147 k-points, 1,176-point k-mesh for the density of states): 16 s on 4 vCPUs (AMD EPYC).", "Our DFT code, r²SCAN+SOC single point with density of states (10 atoms, 147 k-points, 1,176-point k-mesh for the density of states): 23 s on 16 vCPUs (AMD EPYC).", "Together these used 43 vCPU-minutes."]}}